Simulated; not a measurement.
{"formula": "NaPbMnCl6", "space_group": "C2", "property": "relaxed structure and formation energy", "method": {"name": "r²SCAN+U+rVV10 (U = 1.7 eV on Mn)", "program": "dft", "known_error": "On oxides and halides with a U in our tests, it missed measured formation enthalpies by 0.03 eV per atom and volumes by 2% on average. Its competing phases and elements may have used any of our builds. Put on one zero, their energies agreed within 0.13 meV per atom in nine of ten, but about one magnetic run in fifty ended in another state."}, "notes": ["A learned potential took the relaxation's first steps, and DFT finished it. No distortion of lower symmetry was looked for, except any that an order of spins or orbitals brings, so the crystal may be unstable against one.", "The values with spin–orbit coupling rest on a further run, with no atom moved and the spins started along c. All the others leave it out. In our tests on four compounds of Pb, formation energies lay 0.12 eV per atom below measured enthalpies on average without the coupling, and 0.03 below with it.", "The hull is built from a list of measured and predicted phases of these elements, in the same method. Most of those were relaxed by a learned potential and then loosely by DFT, which in a few left the potential's cell as it was.", "The energies of the metals with a U, and of O₂, F₂ and Cl₂, each have a shift that is fitted to measured formation enthalpies.", "A label such as Cl1 counts that element's sites, in the structure's order.", "The formation energy is relative to bcc Na, fcc Pb, Mn's fitted energy and Cl₂'s fitted energy.", "Our list of phases has no other structure of this formula, so none was compared.", "In our tests on five chlorides and bromides, the gap in r²SCAN with a U was up to 1.5 eV too narrow.", "r²SCAN+U+rVV10 can choose the wrong magnetic order, or give one to a crystal that really has none."], "caution": "Some of these results are doubtful; see the notes after them.", "structure": {"cell": {"a": 6.725, "b": 11.396, "c": 6.081, "beta": 91.11}, "sites": [["Na", "2a", 0, 0, 0], ["Pb", "2b", 0, 0.3182, 0.5], ["Mn", "2a", 0, 0.6621, 0], ["Cl", "4c", 0.14, 0.809, 0.2234], ["Cl", "4c", 0.1498, 0.5201, 0.218], ["Cl", "4c", 0.1905, 0.1565, 0.2532]], "relaxed_in": "r²SCAN+U+rVV10 (U = 1.7 eV on Mn)", "before_relaxation": {"source": "a calculated one from the Alexandria database", "space_group": "P312", "cell": {"a": 6.732, "c": 6.105}, "sites": [["Na", "1a", 0, 0, 0], ["Pb", "1d", "1/3", "2/3", 0.5], ["Mn", "1e", "2/3", "1/3", 0], ["Cl", "6l", 0.3744, 0.0424, 0.7717]]}}, "values": {"formation_energy_eV_per_atom": -1.44, "energy_above_hull_meV_per_atom": 45, "band_gap_eV": 0.49, "gap_is_direct": false, "least_direct_gap_eV": 0.62, "density_g_per_cm3": 3.55, "volume_Å3_per_atom": 25.88, "magnetic_order": "ferromagnetic", "kind_of_order_is_decided_in_this_method": true, "net_moment_μB_per_formula_unit": 4.0, "formation_energy_with_spin_orbit_eV_per_atom": -1.406, "band_gap_with_spin_orbit_eV": 0.48, "dimensions_of_bonding": 3, "is_polar": true, "nearest_neighbours_Å": {"Mn–Cl": 2.31, "Na–Cl": 2.67, "Pb–Cl": 2.71}, "neighbours": {"Na": "6 Cl (2 at 2.67, 2 at 2.72 and 2 at 2.73 Å) [NaCl₆ octahedron, angles 74 to 97°]", "Pb": "6 Cl (2 at 2.71, 2 at 2.92 and 2 at 3.05 Å) [PbCl₆ octahedron, uneven bonds, angles 82 to 94°]", "Mn": "6 Cl (2 at 2.31, 2 at 2.34 and 2 at 2.61 Å) [MnCl₆ octahedron, uneven bonds]", "Cl1": "1 Mn at 2.34 Å, 1 Na at 2.72 Å and 1 Pb at 2.92 Å", "Cl2": "1 Mn at 2.31 Å, 1 Na at 2.73 Å and 1 Pb at 3.05 Å", "Cl3": "1 Mn at 2.61 Å, 1 Na at 2.67 Å and 1 Pb at 2.71 Å"}, "shortest_distances_of_other_pairs_Å": {"Na–Mn": 3.84}, "lowest_mixture_of_other_formulas": [{"formula": "MnCl3", "space_group": "P-1", "share_of_atoms": 0.333, "formation_energy_eV_per_atom": -1.253, "structure_is_by_analogy": true}, {"formula": "PbCl2", "space_group": "Pnma", "share_of_atoms": 0.333, "formation_energy_eV_per_atom": -1.389, "structure_is_from": "the Materials Project"}, {"formula": "Na6MnCl8", "space_group": "Fm-3m", "share_of_atoms": 0.208, "formation_energy_eV_per_atom": -2.003, "structure_is_from": "the Materials Project"}, {"formula": "Na2MnCl6", "space_group": "P2_1/c", "share_of_atoms": 0.125, "formation_energy_eV_per_atom": -1.496, "structure_is_from": "Alexandria"}], "energy_above_that_mixture_meV_per_atom": 45}, "notes_on_the_results": {"notes": ["The crystal's relaxation began in space group P312 with 9 atoms in the primitive cell, and didn't keep that symmetry.", "Through its 6 Cl, Na shares edges with 3 Mn, and corners with 6 Pb. Through its 6 Cl, Pb shares corners with 6 Na and 6 Mn. Through its 6 Cl, Mn shares edges with 3 Na, and corners with 6 Pb.", "Occupations of the d shells' natural orbitals, out of 1 for each spin, with U = 1.7 eV on Mn: Mn, majority 1.00 × 3, 0.99, 0.64 and minority 0.23, 0.14, 0.07, 0.05 × 2.", "The electrons with a U may settle in several states, and this is the lowest that a search found in this cell.", "The band gap is indirect, from a point near k = (0.24, 0, −0.44) to a point near k = (0, 0.22, 0). Both edges of the gap belong to the majority spin. The least direct gap within one spin lies at a point near k = (0.26, 0, −0.34). Here k is in the reciprocal axes of the conventional cell.", "Spin–orbit coupling changes the gap by at most a third, and on average narrows the direct gaps by under a third of the least one, so the bands are taken not to be inverted by it."]}, "run_times": {"relaxation_and_ground_state": ["The learned potential PET-OMat, first guess at the structure, which DFT may not use (9 atoms): 11 s on 4 vCPUs (AMD EPYC).", "r²SCAN+U+rVV10 single point, 13 runs (9 atoms, spin-polarised): from 8 s (3×3×3 k-mesh, light settings) to 29 s (150 k-points, light settings) on 4 vCPUs, summing to 4.0 min.", "r²SCAN+U+rVV10 single point, 28 runs (spin-polarised): from 8 s (9 atoms, 96 k-points, light settings) to 2.0 min (36 atoms, 48 k-points) on 16 vCPUs, summing to 13 min.", "r²SCAN+U+rVV10 search for the lowest filling of the orbitals, 3 runs (9 atoms, 12 k-points, spin-polarised, light settings): 10 to 20 s each on 4 vCPUs, summing to 48 s.", "r²SCAN+U+rVV10 relaxation, 3 runs (spin-polarised): from 17 s (9 atoms, 96 k-points, 9 steps) to 1.8 min (18 atoms, 90 k-points, 12 steps) on 16 vCPUs, summing to 2.5 min.", "r²SCAN+U+rVV10 single point with band energies, 4 runs (9 atoms, spin-polarised): from 12 s (60 k-points, bands at 20 k-points) to 34 s (192 k-points, bands at 15 k-points) on 16 vCPUs (Intel Xeon), summing to 1.7 min.", "r²SCAN+U+rVV10+SOC single point with band energies, 2 runs (9 atoms, 60 k-points): 23 s (bands at 20 k-points) and 46 s (with a search for the band edges over many further k-points) on 16 vCPUs (Intel Xeon).", "Together these used 5.2 vCPU-hours."]}}